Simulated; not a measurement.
{"formula": "Cs2Li2PaTe4", "space_group": "C2/m", "property": "magnetic ground state among collinear orders", "method": {"name": "r²SCAN+rVV10", "program": "dft", "known_error": "On compounds of Ce, Yb and the actinides in our tests, it told rightly whether a magnet has a net moment or is an antiferromagnet in 29 of 41, and gave moments to 30 of 43 that have no magnetic order. Its competing phases and elements may have used any of our builds. Put on one zero, their energies agreed within 0.13 meV per atom in nine of ten, but about one magnetic run in fifty ended in another state."}, "notes": ["The moments are spins alone, and a site's is that within a sphere whose radius is about 0.4 of its atom's shortest bond.", "The values with spin–orbit coupling rest on a further run, with no atom moved and the spins started along c. All the others leave it out.", "Few compounds of Pa have been made, so a missing competing phase is likelier than usual.", "A partly filled 5f shell has several states in r²SCAN, and a calculation can end in one that is up to 0.1 eV per atom above the lowest, with another gap and another ranking of the magnetic orders.", "The moments on protactinium are the spins alone, without the orbital moment, which opposes the spin and is usually as large or larger. The real moments on protactinium, and their order, may be quite different, or they may vanish.", "The fillings of the 5f orbitals in these states weren't compared, so some of the difference between them may not be a coupling of the spins.", "With moments on an open 5f shell, the gap in r²SCAN+rVV10 was typically one to two thirds of HSE06's in our tests, both without spin–orbit coupling, which may narrow them.", "With spin–orbit coupling a gap in r²SCAN+rVV10 is usually too narrow, so it needn't be nearer the real one than the gap without."], "caution": "Some of these results are doubtful; see the notes after them.", "structure": {"cell": {"a": 16.82, "b": 4.624, "c": 8.732, "beta": 108.94}, "sites": [["Cs", "4i", 0.138, 0, 0.5644], ["Li", "4i", 0.3194, 0, 0.0144], ["Pa", "2a", 0, 0, 0], ["Te", "4i", 0.1924, 0, 0.1636], ["Te", "4i", 0.4841, 0, 0.2296]], "relaxed_in": "r²SCAN+rVV10", "starting_structure": "a calculated one from the Alexandria database"}, "values": {"magnetic_order": "antiferromagnetic", "kind_of_order_is_decided_in_this_method": true, "net_moment_μB_per_formula_unit": 0.0, "site_moments_μB": {"Pa": [1.07, -1.07]}, "with_spin_orbit": {"sizes_of_spin_moments_μB": {"Pa": 0.98}}, "without_it_on_the_same_k_points": {"sizes_of_spin_moments_μB": {"Pa": 1.07}}, "list_of_orders": [{"order": "the ground state's order (spins opposed in all of the Pa–Pa pairs at 4.57 Å, half at 8.69 Å and all at 8.81 Å)", "energy_meV_per_magnetic_atom": -140}, {"order": "spins opposed in all of the Pa–Pa pairs at 4.57 Å, half at 8.69 Å and none at 8.81 Å", "energy_meV_per_magnetic_atom": -140}, {"order": "spins opposed in none of the Pa–Pa pairs at 4.57 Å, all at 8.69 Å and none at 8.81 Å", "energy_meV_per_magnetic_atom": -17.6}, {"order": "spins opposed in none of the Pa–Pa pairs at 4.57 Å, none at 8.69 Å and all at 8.81 Å", "energy_meV_per_magnetic_atom": -0.2}, {"order": "parallel spins", "energy_meV_per_magnetic_atom": 0}]}, "ground_state": {"method": "r²SCAN+rVV10", "program": "dft", "energy_above_hull_meV_per_atom": 0}, "notes_on_the_results": {"notes": ["By their coarse meshes of k-points, the list's energies can be several meV off.", "Spins are opposed in all of the Pa–Pa pairs at 4.62 Å. The spins form alternating (1 1 −1) layers, 4.1 Å apart.", "This is the lowest state found from seven collinear starts. The list's distances and energies, per Pa, are from rougher runs with fewer k-points, on the structure relaxed from parallel spins. With the two compared states relaxed and with the full k-points, this state lies 128 meV per Pa below parallel spins. The list leaves out further states, from +0.7 up. In the list, the states at −0.2 and 0 are metals."]}}